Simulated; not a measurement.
{"material": "amorphous Ni₇₁P₂₃Si₆", "nominal_atomic_percent": {"Ni": 71.0, "P": 23.0, "Si": 6.0}, "how_its_cells_were_made": "The learned potential PET-MAD-S 1.6 cooled 6 melts of about 100 atoms (starting temperature 1500 to 1800 K) at 17 to 20 K/ps, with its pressure corrected to DFT's, to 45% of their starting temperature, and then to 300 K in a few ps. VASP, in r²SCAN at one k-point, with collinear spin from a ferromagnetic start, then relaxed each glass's atoms and volume at 0 K. So fast a quench leaves more disorder than a real glass has, and the composition may really crystallise or unmix.", "cell": "Number 5 of 6. One cell's values scatter about the glass's.", "atoms_in_the_cell": {"Ni": 69, "P": 22, "Si": 6}, "structure": {"method": "A learned potential's quench, relaxed in r²SCAN by VASP.", "cubic_cell_side_angstrom": 10.227, "positions_angstrom": {"Ni": [[3.51, 0.85, 3.6], [6.85, 2.95, 6.34], [6.89, 2.54, 1.86], [1.79, 1.59, 1.93], [6.38, 8.07, 1.77], [3.99, 6.19, 6.74], [2.82, 5.9, 2.27], [9.99, 8.93, 3.76], [8.57, 4.36, 4.48], [4.0, 2.39, 1.12], [6.24, 5.82, 0.61], [9.05, 9.19, 0.53], [1.59, 6.23, 5.69], [1.37, 9.41, 1.9], [0.58, 3.09, 6.87], [0.9, 9.27, 9.31], [2.44, 7.67, 0.36], [7.51, 6.57, 7.14], [3.51, 8.32, 2.68], [5.25, 9.28, 4.14], [8.45, 1.44, 0.05], [7.54, 7.99, 4.03], [9.6, 1.16, 2.47], [8.74, 4.48, 7.16], [4.66, 2.34, 5.34], [4.5, 2.97, 8.49], [6.76, 7.83, 9.49], [0.3, 8.38, 6.18], [7.81, 9.95, 2.51], [4.08, 8.59, 6.91], [2.71, 0.82, 9.83], [6.0, 4.19, 4.36], [8.12, 8.96, 6.28], [9.17, 7.98, 8.36], [4.24, 0.62, 7.94], [5.6, 5.15, 8.33], [3.83, 4.99, 0.08], [6.01, 0.13, 6.31], [5.86, 7.47, 5.66], [8.67, 6.69, 0.32], [4.35, 7.15, 9.05], [2.91, 3.97, 6.79], [9.65, 0.58, 5.47], [8.23, 4.22, 0.61], [7.27, 3.29, 8.82], [0.54, 5.17, 0.35], [0.2, 2.67, 4.19], [0.65, 4.76, 2.96], [4.64, 9.12, 0.3], [1.91, 10.11, 7.16], [9.65, 6.58, 4.39], [4.87, 4.41, 2.24], [3.62, 5.21, 4.57], [5.87, 1.37, 9.97], [0.53, 1.47, 8.79], [0.11, 2.89, 0.89], [2.2, 1.85, 5.49], [2.26, 8.96, 4.9], [8.66, 1.68, 7.64], [1.96, 7.46, 7.95], [7.81, 5.82, 2.62], [5.49, 0.48, 2.1], [0.68, 5.37, 8.05], [7.45, 10.02, 8.56], [7.75, 1.94, 4.09], [2.92, 3.26, 3.38], [0.37, 7.14, 1.77], [5.33, 6.53, 3.36], [1.98, 3.56, 9.28]], "P": [[4.48, 6.94, 1.16], [7.6, 5.55, 9.06], [6.88, 9.84, 0.49], [3.86, 7.42, 4.8], [5.13, 2.42, 3.2], [8.95, 2.69, 5.79], [1.66, 4.12, 4.94], [7.32, 10.09, 4.6], [3.15, 9.07, 8.87], [2.49, 2.01, 7.76], [3.4, 0.11, 1.58], [0.45, 7.13, 9.71], [6.24, 8.42, 7.53], [9.78, 9.96, 7.57], [6.27, 1.57, 7.89], [2.86, 5.49, 8.45], [7.17, 5.98, 4.78], [5.04, 4.31, 6.34], [8.91, 3.39, 2.52], [0.31, 0.64, 0.55], [9.69, 6.42, 6.58], [8.66, 7.84, 2.25]], "Si": [[5.72, 3.66, 0.21], [2.21, 3.88, 1.34], [1.52, 7.25, 3.61], [3.84, 0.23, 5.68], [9.72, 3.55, 9.03], [1.14, 0.55, 3.89]]}}, "density": {"method": "The volume that VASP's r²SCAN gave after the learned potential's quench.", "known_error": "Against 31 measured amorphous metals it was 3% high on average, and its root-mean-square error in a change was 9%.", "g_per_cm3": 7.61}}